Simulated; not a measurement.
{"step": "H in the O vacancy → the vacancy + H on a nearby anion, in a cell of charge +1", "site": "a vacancy of O", "place": "0.1 Å into the amorphous InGaZn₄O₇ from interface 2, amorphous InGaZn₄O₇ over amorphous HfO₂", "stack": "amorphous HfO₂ on amorphous InGaZn₄O₇", "series": ["the reactions of one O vacancy (at O188, a vacancy of O) in a stack of amorphous HfO₂ on amorphous InGaZn₄O₇, by the reagent", "the step H in the O vacancy → the vacancy + H on a nearby anion, in a cell of charge +1, at the O vacancy of amorphous HfO₂ in a stack of amorphous HfO₂ on amorphous InGaZn₄O₇, by its depth at interface 2, amorphous InGaZn₄O₇ over amorphous HfO₂"], "model": "The clean cell has 263 atoms and is 11.0 × 11.0 Å in the plane. It repeats 14 Å of amorphous InGaZn₄O₇ and 12 Å of amorphous HfO₂, with no vacuum. The periodic stack has 14 Å of amorphous InGaZn₄O₇ and 12 Å of amorphous HfO₂, with two abrupt interfaces and no hydrogen. Both glasses were melted and quenched together, with walls to keep their cations from mixing, on the learned potential NEP89, and then annealed on the learned potential PET-MAD, while a restraint kept the layers from polarising along the normal. This one was chosen from 10 that r²SCAN relaxed, by their energies, gaps, built-in fields and odd coordinations. r²SCAN aged it by keeping whichever of 560 local disturbances lowered it, and relaxed its atoms and its period at a fixed area. It is one model of many possible local structures.", "method": "Plane-wave PAW DFT in our DFT code, with waves that fade out about a cutoff of 510 eV and end at 561, the one k-point (¼, ¼, ¼) and 0.01 eV of Gaussian smearing. A model of springs sketched routes for this step, with its possible partners and the sides from which they meet. A learned potential followed those, and proposed 4 routes. The meta-GGA r²SCAN took a single point at each one's top, and relaxed the ends of the lowest 2, with all atoms free in a fixed lattice. It ran a climbing-image nudged elastic band of five inner images on 1 of them. The screened hybrid HSE06 then relaxed that route's ends and band again. The values in the double range-separated hybrid HISS are single points on HSE06's structures. A charge's periodic images are removed by this study's own solution of Komsa and Pasquarello's model for layered dielectrics. A band edge is the bulk's in the same functional, lined up by the potential in its layer. Every functional's start, top and end were solved with a search for lower electronic states. This is one step at one site of one model, and another mechanism can be lower. The energies have no vibrations, tunnelling or temperature.", "known_errors": "Against 10 measured activation energies of H₂'s reaction with dangling bonds and of the H's loss, with zero-point terms, HSE06 was 0.35 eV off on average (16% of their size). That missed our marks, but beat predicting no change between like cases. The others' mean misses were: HISS 0.36 eV (17%), r²SCAN 0.39 eV (18%). At the Si and Ge of a channel, its barriers counted from H₂ in the gas were on average 0.33 eV too low (21%), and its energies to free an H atom 0.48 eV too high (18%). Some of the measured barriers count from H₂ dissolved in the oxide, which could move that first error by 0.1 eV (6%) either way. Those are all in Si, SiGe, SiC or SiO₂, and no other material's, passivant's or step's energy was checked. In 162 cases drawn at random, a wider search from another seed found a top over 0.1 eV lower in r²SCAN for 11, by up to 1.05 eV (65% of its barrier). In 124 cases, VASP's r²SCAN barrier on the same structures differed by 0.01 eV on average (0.9%).", "notes": ["The two paths differ in whether Zn60–O223 and Zn60–O74 change, so some of the functionals' spread may come from that.", "In HSE06 and HISS the top has an electron in the stack's own bands, or on atoms further from the site. Its energy then may depend on this thin cell, so no barrier or reaction energy uses it.", "In HSE06, HISS and r²SCAN the end has two electrons in the stack's own bands, or on atoms further from the site. Its energy then may depend on this thin cell, so no barrier or reaction energy uses it."], "conventions": "The reaction energy is the end's less the start's. Each is this route's own local minimum, with the reactants or the products side by side, and their lowest form can lie well under it. Atoms keep their numbers in the clean stack, but for added ones and the site's own H, which follow those, and z runs across the layers. Each near atom is given in one periodic image, so a bond may cross the cell's edge. An IAO charge is an atom's charge in our DFT code's intrinsic atomic orbitals. This thin cell's gap is wider than the bulk's, so it can hold a carrier on atoms that it would leave in a thick layer.", "bonds_in_HSE06": {"broken": ["Ga3–O193", "Zn51–O197", "Zn51–O226", "Zn60–O223", "Hf148–H264", "Hf166–O214", "Hf180–H264"], "formed": ["Zn51–O93", "Zn51–O110", "Zn60–O74", "O197–H264"]}, "barrier_eV": {"r²SCAN": 2.02}, "paths": {"HSE06": {"note": "These energies are of the electronic state that the band followed. With the atoms unmoved, the search for lower states lowered the top by 0.14 eV. Only the start, top and end were searched.", "distance_along_it_angstrom": [0.0, 0.72, 1.56, 2.25, 2.92, 3.67, 4.32], "uncorrected_energy_eV": [0.0, 0.38, 2.04, 2.13, 1.43, 0.84, 0.6], "lengths_angstrom": {"Ga3–O193": [2.02, 2.02, 1.98, 2.07, 2.45, 2.94, 3.29], "Zn51–O93": [2.47, 2.36, 2.22, 2.06, 2.02, 2.04, 2.08], "Zn51–O110": [3.56, 3.49, 3.41, 3.17, 2.95, 2.29, 2.04], "Zn51–O197": [2.05, 2.09, 2.18, 2.64, 2.79, 3.04, 3.16], "Zn51–O226": [2.12, 2.16, 2.19, 2.24, 2.4, 2.94, 3.21], "Zn60–O74": [2.47, 2.41, 2.39, 2.29, 2.22, 2.17, 2.13], "Zn60–O223": [2.22, 2.27, 2.29, 2.4, 2.47, 2.52, 2.59], "Hf148–H264": [2.08, 2.12, 2.17, 2.39, 2.61, 2.66, 2.61], "Hf166–O214": [2.47, 2.49, 2.48, 2.57, 2.76, 2.85, 2.97], "Hf180–H264": [2.0, 2.09, 2.6, 2.98, 3.24, 3.39, 3.46], "O197–H264": [2.45, 2.09, 1.16, 0.99, 0.97, 0.99, 1.01]}}, "r²SCAN": {"distance_along_it_angstrom": [0.0, 0.73, 1.53, 2.19, 2.81, 3.48, 4.11], "uncorrected_energy_eV": [0.0, 0.45, 2.01, 1.62, 1.07, 0.58, 0.34], "lengths_angstrom": {"Ga3–O193": [2.02, 2.02, 2.0, 2.2, 2.51, 2.89, 3.25], "Zn51–O93": [2.45, 2.33, 2.2, 2.09, 2.02, 2.05, 2.08], "Zn51–O110": [3.55, 3.46, 3.39, 3.24, 2.92, 2.28, 2.04], "Zn51–O197": [2.05, 2.1, 2.2, 2.46, 2.74, 3.04, 3.17], "Zn51–O226": [2.13, 2.19, 2.2, 2.24, 2.43, 2.94, 3.21], "Hf148–H264": [2.08, 2.11, 2.19, 2.47, 2.64, 2.66, 2.62], "Hf166–O214": [2.49, 2.52, 2.52, 2.69, 2.81, 2.84, 2.95], "Hf180–H264": [2.0, 2.11, 2.6, 2.89, 3.21, 3.38, 3.45], "O197–H264": [2.45, 2.05, 1.15, 0.97, 0.98, 1.0, 1.02]}}}, "hydrogen's_vibrations_in_r²SCAN": {"moving_atoms_with_all_others_held": ["H264"], "harmonic_modes_per_cm": {"start": [850, 1170, 1446], "top": ["610i", 943, 1339], "end": [1077, 1228, 2525]}, "zero_point_energy_to_add_eV": {"barrier": {"H": -0.073, "D": -0.052}, "reverse_barrier": {"H": -0.158, "D": -0.112}, "reaction_energy": {"H": 0.085, "D": 0.06}}}, "rates": {"about": "Estimates as (kT/h) exp(−barrier/kT), with any zero-point term above, and with no entropy or tunnelling. They are for atoms that already lie as at that end, so the supply of a reactant isn't in them. A barrier under 0.15 eV has none, nor has a path with no top between its ends, or an end that is held or that lies over a dip. The isotope ratio is from the harmonic partition functions of the modes above. An error of 0.1 eV is a factor of 18 at 125 °C, and of 6 at 400 °C.", "forward at 125 °C": {"log10_per_second": {"r²SCAN": -11.7}, "rate_over_that_with_D_for_every_moving_H": 2.0}, "forward at 400 °C": {"log10_per_second": {"r²SCAN": -1.4}, "rate_over_that_with_D_for_every_moving_H": 1.6}}, "electrons_in_HSE06": {"gap of amorphous InGaZn₄O₇, eV": 2.47, "start": {"iao_charges": {"H264": -0.39, "Hf180": 1.41, "Zn42": 1.47, "Hf148": 1.45, "O197": -1.1}, "localised orbitals over the valence edge of amorphous InGaZn₄O₇": [{"eV": -0.2, "spin": "both", "filling": 1.0, "largest_shares": {"O197": 0.1, "H264": 0.08, "O259": 0.04, "O226": 0.03}}]}, "top": {"iao_charges": {"H264": 0.26, "Hf180": 1.28, "Zn42": 1.33, "Hf148": 1.37, "O197": -0.91}, "hirshfeld_spins": {"Hf180": 0.21, "Zn42": 0.15, "Hf148": 0.14, "H264": 0.05}}, "end": {"iao_charges": {"H264": 0.34, "Hf180": 1.48, "Zn42": 1.45, "Hf148": 1.5, "O197": -0.9}}}, "ends_in_HSE06": {"start": [{"atom": "H264", "bonds_angstrom": {"Hf180": 1.998, "Hf148": 2.078}, "bond_angles_degrees": [113.2]}, {"atom": "Hf180", "bonds_angstrom": {"O141": 1.981, "H264": 1.998, "O119": 2.109, "O259": 2.124, "O253": 2.128, "O88": 2.181, "O214": 2.371}}, {"atom": "Zn42", "bonds_angstrom": {"O198": 1.87, "O259": 1.972, "O193": 2.04}, "bond_angles_degrees": [88.4, 125.0, 146.4]}, {"atom": "Hf148", "bonds_angstrom": {"O263": 2.064, "O209": 2.066, "H264": 2.078, "O214": 2.086, "O226": 2.16, "O197": 2.205, "O207": 2.237}}, {"atom": "O197", "bonds_angstrom": {"Zn58": 1.98, "Zn51": 2.048, "In18": 2.117, "Hf148": 2.205}, "bond_angles_degrees": [89.5, 94.2, 100.3, 103.2, 114.1, 143.0]}], "end": [{"atom": "H264", "bonds_angstrom": {"O197": 1.014}}, {"atom": "Hf180", "bonds_angstrom": {"O141": 1.979, "O119": 2.076, "O259": 2.091, "O253": 2.119, "O88": 2.135, "O214": 2.152}}, {"atom": "Zn42", "bonds_angstrom": {"O198": 1.859, "O193": 1.963, "O259": 1.965}, "bond_angles_degrees": [83.0, 124.3, 145.7]}, {"atom": "Hf148", "bonds_angstrom": {"O263": 2.016, "O209": 2.038, "O214": 2.081, "O226": 2.096, "O207": 2.132, "O197": 2.27}}, {"atom": "O197", "bonds_angstrom": {"H264": 1.014, "Zn58": 2.071, "In18": 2.159, "Hf148": 2.27}, "bond_angles_degrees": [89.4, 95.6, 98.0, 110.1, 110.7, 150.4]}]}, "near_atoms_in_HSE06_angstrom": {"start": {"H264": [-1.34, 0.24, -0.78], "O197": [0.99, 0.44, -0.03], "Zn51": [-0.16, 0.7, 1.64], "Hf148": [-0.08, 1.75, -1.45], "Zn58": [1.7, -1.4, 0.19], "O226": [-0.51, 2.48, 0.54], "O193": [-1.46, -0.65, 1.89], "Zn42": [-2.82, -0.1, 0.48], "O214": [0.11, 0.24, -2.87], "Zn61": [-1.22, -2.44, 1.02], "Hf180": [-1.62, -1.21, -2.13], "In18": [2.29, 1.96, 0.64], "O90": [0.52, -2.95, 0.38], "O259": [-2.58, -1.87, -0.36], "O252": [1.4, 1.47, 2.63], "O141": [-0.04, -2.4, -2.23], "O120": [2.56, -1.5, -1.57], "O263": [1.66, 2.84, -1.22], "O223": [2.8, -1.23, 1.84], "O209": [-1.96, 2.53, -1.77], "O253": [-3.37, -0.01, -2.24], "O93": [-1.64, 2.1, 3.04], "O257": [4.05, 1.01, -0.06], "O198": [-3.78, 1.5, 0.48], "Zn60": [2.59, 0.22, 3.51], "O207": [0.11, 3.02, -3.28], "Ga3": [-2.03, -1.43, 3.67], "O110": [-0.58, -1.05, 4.72], "Hf166": [0.9, 1.6, -4.77], "O74": [3.26, 1.93, 5.17]}, "top, those over 0.1 Å from the start": {"H264": [0.0, 0.0, 0.0], "O197": [0.95, 0.24, -0.16], "Zn51": [-0.36, 0.78, 2.08], "Hf148": [-0.1, 1.8, -1.57], "Zn58": [1.82, -1.6, 0.19], "O226": [-0.43, 2.38, 0.52], "Zn42": [-2.63, -0.02, 0.3], "In18": [2.18, 1.91, 0.68], "O198": [-3.78, 1.54, 0.2], "Zn60": [2.61, 0.3, 3.64]}, "end, those over 0.1 Å from the start": {"H264": [0.07, 0.13, 0.42], "O197": [0.89, 0.31, -0.15], "Zn51": [-0.35, 0.31, 2.75], "Hf148": [-0.01, 1.86, -1.55], "Zn58": [1.77, -1.54, 0.17], "O226": [-0.41, 2.5, 0.41], "O193": [-1.16, -0.38, 1.2], "Zn42": [-2.94, -0.1, 0.42], "O214": [-0.08, 0.1, -2.66], "Hf180": [-1.6, -1.36, -2.22], "In18": [2.1, 1.87, 0.74], "O252": [1.33, 1.36, 2.72], "O141": [-0.02, -2.55, -2.37], "O263": [1.76, 2.78, -1.26], "O253": [-3.22, 0.0, -2.27], "O93": [-1.58, 1.96, 3.04], "O257": [3.93, 1.0, -0.04], "O198": [-3.77, 1.55, 0.25], "Zn60": [2.66, 0.37, 3.77], "O207": [0.18, 2.99, -3.34], "Ga3": [-2.25, -1.66, 4.02], "O110": [-0.58, -0.89, 4.39], "Hf166": [1.03, 1.68, -4.92]}}, "run_times": ["r²SCAN relaxation in our DFT code (263 atoms): 108 s on 16 vCPUs (AMD EPYC).", "r²SCAN single point with a search for lower states in our DFT code, 4 runs (263 atoms): 173 to 523 s each on 32 vCPUs (AMD EPYC, Intel Xeon).", "sketches of the reaction's routes from a model of springs: 5 s on 2 vCPUs (AMD EPYC).", "searches for saddles and their ends with a learned potential, and not DFT (263 atoms): 25 s on one shared H100.", "r²SCAN single point in our DFT code, 4 runs (263 atoms): 95 to 119 s each on 16 vCPUs (AMD EPYC).", "r²SCAN relaxation of a reaction's end in our DFT code, 4 runs (263 atoms): 267 to 762 s each on 16 vCPUs (AMD EPYC).", "r²SCAN elastic band in our DFT code (263 atoms): 1,177 s on 32 vCPUs (AMD EPYC).", "HSE06 relaxation in our DFT code (263 atoms): 42 s on one H200.", "HSE06 single point with a search for lower states in our DFT code (263 atoms): 1,211 s on 32 vCPUs (AMD EPYC).", "HSE06 relaxation of a reaction's end in our DFT code, 2 runs (263 atoms): 26 s each on one H200.", "HSE06 elastic band in our DFT code (263 atoms): 233 s on one H200.", "HSE06 single point with a search for lower states in our DFT code, 3 runs (263 atoms): 66 to 87 s each on one H200.", "HISS single point with a search for lower states in our DFT code, 3 runs (263 atoms): 96 to 105 s each on one H200.", "HISS single point with a search for lower states in our DFT code (263 atoms): 1,617 s on 32 vCPUs (AMD EPYC).", "r²SCAN displacements of hydrogen in our DFT code, 3 runs (263 atoms): 381 to 410 s each on 16 vCPUs (AMD EPYC)."]}